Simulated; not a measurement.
{"formula": "La4Sn2C", "space_group": "I4/mmm", "property": "electric field gradients and quadrupole couplings", "method": {"name": "r²SCAN", "program": "dft", "known_error": "In our tests on 74 crystals, 83 quadrupole couplings of various elements lay typically 10% from the measured ones, and within 25% four times in five, though small ones can be far off."}, "notes": ["The gradients are for atoms at rest. Vzz is the tensor's principal value of largest size. A coupling is the size of eQVzz/h, for the isotope's tabulated quadrupole moment Q (Stone, IAEA, INDC(NDS)-0833, 2021). A site's number counts its element's sites in the structure's order.", "Spin–orbit coupling is left out, which can move the gradients at and beside Sn. In our tests it moved some heavy elements' by next to nothing, and Bi's in Bi₂Se₃ by over half."], "caution": "Some of these results are doubtful; see the notes after them.", "structure": {"cell": {"a": 5.116, "c": 16.966}, "sites": [["La", "4c", 0, 0.5, 0], ["La", "4e", 0, 0, 0.1643], ["Sn", "4e", 0, 0, 0.361], ["C", "2a", 0, 0, 0]], "relaxed_in": "r²SCAN", "starting_structure": "a calculated one from the Alexandria database"}, "values": {"sites": {"La1": {"Vzz_1e21_V_per_m2": -33.6, "asymmetry": 0.07, "Vzz_axis": "at right angles to c (towards a neighbouring C)", "isotope": "139La", "quadrupole_coupling_size_MHz": 167, "highest_NQR_line_MHz": 35.8}, "La2": {"Vzz_1e21_V_per_m2": -13.8, "asymmetry": 0.0, "Vzz_axis": "along c (towards a neighbouring C)", "isotope": "139La", "quadrupole_coupling_size_MHz": 68.9, "highest_NQR_line_MHz": 14.8}, "Sn": {"Vzz_1e21_V_per_m2": -7.9, "asymmetry": 0.0}, "C": {"Vzz_1e21_V_per_m2": 1.25, "asymmetry": 0.0}}}, "ground_state": {"method": "r²SCAN", "program": "dft", "energy_above_hull_meV_per_atom": 45, "magnetic_order": "none"}, "notes_on_the_results": {"notes": ["At Sn and C, a coarser mesh of k-points may change the gradient by up to a quarter, or by 0.04 × 10²¹ V/m² where it is small."]}, "run_times": {"this_property": ["r²SCAN single point with electric field gradients (7 atoms, 1,944 k-points): 13 s on 16 vCPUs (AMD EPYC).", "r²SCAN single point with electric field gradients (7 atoms, 972 k-points): 12 s on 4 vCPUs (AMD EPYC).", "Together these used 4.3 vCPU-minutes."]}}